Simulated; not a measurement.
{"formula": "Li2DyYS4", "space_group": "P2/m", "property": "effective masses", "method": {"name": "r²SCAN without spin–orbit coupling or phonons, as the bare bands' conductivity masses, averaged over each edge's carriers at 300 K", "program": "Our DFT code and BoltzTraP2 26.3.1", "known_error": "We have no test with 4f electrons in the core, and in our tests against HSE06 with spin–orbit coupling, r²SCAN's mean masses were 8% off for the electrons of 12 semiconductors and 13% off for the holes of nine, which were mostly too light."}, "notes": ["A carrier's mass is the harmonic mean over directions.", "The distance to the next band is the least at one k-point, among the states within 0.1 eV of the edge.", "Real 4f levels, which are left out, can lie within the gap, and then take the place of a band edge.", "Coordinates of k are in the reciprocal axes of the conventional cell.", "The remaining notes are on the crystal's structure and ground state.", "Dy is calculated as trivalent, with its 4f electrons held in the core, so their moment and levels are left out. Its PAW file is pslibrary's, regenerated with an added f projector that was set by agreement with VASP.", "The gap in r²SCAN is usually too narrow, but the 4f levels that are left out, above all Pr's and Tb's, can really lie inside a wide gap, and make the real one narrower still."], "values": {"electron_mass_mₑ": 0.49, "electron_masses_by_direction_mₑ": {"at 6° from the normal to the bc plane": 0.57, "across that direction": 0.46}, "electron_density_of_states_mass_mₑ": 1.1, "effective_density_of_conduction_states_at_300_K_per_cm3": 2.9e+19, "conduction_bottom_at": "zone-boundary point k = (0.5, 0.5, −0.5)", "distance_to_the_next_conduction_band_eV": 0.01, "hole_mass_mₑ": 0.96, "hole_masses_by_direction_mₑ": {"normal to the bc plane": 0.45, "along b": 2.2, "along c": 2.2}, "hole_density_of_states_mass_mₑ": 2.7, "effective_density_of_valence_states_at_300_K_per_cm3": 1.1e+20, "valence_top_at": "near k = (0, 0.08, 0)", "distance_to_the_next_valence_band_eV": 0.07}, "structure": {"cell": {"a": 6.571, "b": 3.906, "c": 6.765, "beta": 110.06}, "sites": [["Li", "1a", 0, 0, 0], ["Li", "1f", 0, 0.5, 0.5], ["Dy", "1e", 0.5, 0.5, 0], ["Y", "1g", 0.5, 0, 0.5], ["S", "2m", 0.2505, 0, 0.7505], ["S", "2n", 0.2503, 0.5, 0.2498]], "relaxed_in": "r²SCAN", "starting_structure": "a calculated one from the Alexandria database"}, "ground_state": {"method": "r²SCAN", "program": "our DFT code", "energy_above_hull_meV_per_atom": 0, "magnetic_order_without_4f_moments": "none"}, "notes_on_the_results": {"notes": ["The conduction band comes within 0.02 eV of its bottom at Γ too.", "The valence band comes within 0.02 eV of its top at Γ too."]}, "run_times": {"this_property": ["Our DFT code, r²SCAN single point with band energies, 2 runs (8 atoms, 54 k-points): 14 s (bands at 1 k-point) and 16 s (bands at 100 k-points) on 4 vCPUs (Intel Xeon).", "Our DFT code, r²SCAN single point with band energies, 4 runs (8 atoms, 54 k-points): from 8 s (bands at 285 k-points) to 10 s (bands at 320 k-points) on 16 vCPUs (Intel Xeon), summing to 35 s.", "BoltzTraP2, band interpolation and Boltzmann transport (8 atoms, 5 bands, 608 irreducible k-points): 5 s on 4 vCPUs (AMD EPYC).", "Together these used 12 vCPU-minutes."]}}